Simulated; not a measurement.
{"formula": "Y4N2S3", "space_group": "C2/m", "property": "spin–orbit splittings at the band edges", "method": {"name": "r²SCAN with spin–orbit coupling", "program": "dft", "known_error": "In our tests on 11 semiconductors with no atom heavier than tellurium, r²SCAN's split-off energies were typically 5% under the measured ones (in Carrier and Wei, arXiv:cond-mat/0403409), while its gaps are usually too narrow, and its spin splittings have had only one test against measurement (Sakano et al., arXiv:1205.3005)."}, "notes": ["The bands, and so the gap, were made self-consistent with spin–orbit coupling, with no atom moved.", "The crystal has an inversion, which with time reversal keeps every level twofold, so no band's spins are split.", "Coordinates of k are in the reciprocal axes of the conventional cell.", "The remaining notes are on the crystal's structure and ground state.", "The gap in r²SCAN is typically 20 to 30% too narrow, by our tests."], "caution": "The crystal's structure or ground state is in some doubt; see the notes after the results.", "structure": {"cell": {"a": 12.925, "b": 3.832, "c": 9.854, "beta": 128.43}, "sites": [["Y", "4i", 0.2401, 0, 0.3518], ["Y", "4i", 0.437, 0, 0.1461], ["N", "4i", 0.3566, 0, 0.6388], ["S", "2a", 0, 0, 0], ["S", "4i", 0.1734, 0, 0.7833]], "relaxed_in": "r²SCAN", "starting_structure": "a calculated one from the Materials Project"}, "values": {"r²SCAN_gap_without_the_coupling_eV": 1.74, "r²SCAN_gap_with_the_coupling_eV": 1.74, "valence_top_at": "zone-boundary point k = (1, 0, −0.5)", "conduction_bottom_at": "zone-boundary point k = (1, 0, 0)", "valence_spin_splitting_meV": 0, "valence_spin_splitting_coefficient_α_eV_Å": 0, "conduction_spin_splitting_meV": 0, "conduction_spin_splitting_coefficient_α_eV_Å": 0}, "ground_state": {"method": "r²SCAN", "program": "dft", "energy_above_hull_meV_per_atom": 0, "magnetic_order": "none"}, "notes_on_the_results": {"notes": ["Without the coupling, neither edge is a threefold level that lies clear of the other bands, so no split-off energy is given.", "The remaining notes are on the crystal's structure and ground state.", "Learned potentials relaxed some other structures of this formula and put them higher, and DFT didn't calculate them, so one may still be lower."]}, "run_times": {"this_property": ["r²SCAN+SOC single point with band energies (9 atoms, 48 k-points, with a search for the band edges over many further k-points): 8 s on 16 vCPUs (AMD EPYC)."]}}